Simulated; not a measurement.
{"formula": "Cs2Co2Cl7", "space_group": "C2/m", "property": "band gap", "method": {"name": "HSE06, without phonons or spin–orbit coupling", "program": "The DFT code, with its own PAW data", "known_error": "In our tests on 44 magnetic insulators of 3d metals, HSE06 missed the measured gap, mostly an edge of absorption, by 0.7 eV on average, and was usually too wide."}, "notes": ["HSE06 can hold up moments and open a false gap in a compound that is really a metal, as many with one d electron or a mixed valence are.", "The remaining notes are on the crystal's structure and ground state.", "r²SCAN+U+rVV10 can choose the wrong magnetic order, or give one to a crystal that really has none."], "caution": "The crystal's structure or ground state is in some doubt; see the notes after the results.", "structure": {"cell": {"a": 9.361, "b": 10.999, "c": 6.569, "beta": 97.75}, "sites": [["Cs", "4g", 0, 0.2098, 0], ["Co", "4i", 0.2532, 0, 0.5163], ["Cl", "2c", 0, 0, 0.5], ["Cl", "4i", 0.3192, 0, 0.8511], ["Cl", "8j", 0.3147, 0.1594, 0.3435]], "relaxed_in": "r²SCAN+U+rVV10 (U = 2.3 eV on Co)", "starting_structure": "a calculated one from the Alexandria database"}, "values": {"band_gap_eV": 1.0, "gap_type": null, "least_direct_gap_eV": null, "sizes_of_the_largest_moments_within_atomic_spheres_μB": {"Co": 2.98, "Cl": 0.2}}, "ground_state": {"method": "r²SCAN+U+rVV10", "program": "dft", "energy_above_hull_meV_per_atom": 135, "band_gap_eV": 0.0, "magnetic_order": "antiferromagnetic"}, "notes_on_the_results": {"notes": ["The band edges were sought over the whole zone, but the least direct gap wasn't.", "HSE06's state is the lowest that the DFT code found in a search among other orbitals, spin states and valences, in the ground state's cell and magnetic order.", "It lies 9.1 meV per atom below the state that HSE06 reaches without a search, which over the whole zone has no gap, or one under 0.05 eV.", "Atoms of Co whose moments are alike in size in r²SCAN+U+rVV10, at about 2.67 μB, have from 2.59 to 2.98 μB in it.", "Its electrons have less symmetry than the structure, which wasn't relaxed in that state.", "A distortion would probably widen the gap.", "The search can miss a lower state, and doesn't try orders of the charges or orbitals that need a larger cell.", "The gap is from a k-mesh of 27 points, and changes by under 1% on one of 64.", "The structure was relaxed as a metal's, since r²SCAN+U+rVV10 leaves it no gap.", "The remaining notes are on the crystal's structure and ground state.", "The crystal's relaxation moved far from the starting structure.", "The crystal comes out as a metal with its U, which suits insulators: a U favours moments, and an order of charges or orbitals that would open a gap can be missed."]}, "run_times": {"this_property": ["HSE06 single point (22 atoms, 3×3×3 k-mesh, spin-polarised): 62 s on 16 vCPUs (Intel Xeon).", "HSE06 search for a lower state of the electrons (22 atoms, 3×3×3 k-mesh, spin-polarised): 22 min on 16 vCPUs (Intel Xeon).", "HSE06 single point with a search for the band edges (22 atoms, 3×3×3 k-mesh, spin-polarised): 6.4 min on 16 vCPUs (Intel Xeon).", "HSE06 single point with a search for the band edges, on a denser k-mesh (22 atoms, 4×4×4 k-mesh, spin-polarised): 12 min on 16 vCPUs (Intel Xeon).", "HSE06 single point, repeated for the band edges of the state without a search (22 atoms, 3×3×3 k-mesh, spin-polarised): 32 s on 16 vCPUs (Intel Xeon).", "HSE06 single point for the band edges of the state without a search (22 atoms, 3×3×3 k-mesh, spin-polarised): 31 s on 16 vCPUs (Intel Xeon).", "Together these used 11 vCPU-hours."]}}